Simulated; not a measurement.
{"formula": "La2YRhO6", "space_group": "P2_1/c", "property": "point defect", "of": {"defect": "Y vacancy"}, "method": {"name": "r²SCAN supercell at one k-point, searched from several starting structures in PBEsol, corrected for its size, and set against HSE06's band edges", "program": "VASP 6.6.1, with our DFT code for the band edges and the permittivity, and pydefect 0.10.1 for the correction", "known_error": "This sort of defect wasn't checked systematically, but donors' levels deeper than 0.1 eV were 0.4 eV from measured ones on average, and anion vacancies' 0.6 eV, and localised holes were up to 0.8 eV too deep; formation energies were 0.5 eV off for Schottky and Frenkel pairs, nearly all in halides, and a like calculation of neutral oxygen vacancies was 0.8 eV off."}, "notes": ["Charges from +1 to −3 were calculated, in a supercell of 80 atoms whose images lie 11.4 Å apart. There, at one mean-value k-point, away from Γ, VASP relaxed 28 defect structures with PBEsol, and then, with r²SCAN, the best at each charge that the defect held. A relaxation stops, often at its first step in the second functional, once it is predicted to gain under 4 meV more in the first or 8 meV in the second, and that gain is counted. One that runs out of steps may have up to 50 meV left. The size correction (after Kumagai and Oba) uses a static permittivity of 21 to 23 by axis.", "At a charge of −1 or above, the vacancy's holes can bond the anions around it in many ways. So further starting structures brought those anions together, or moved one towards the empty site. The most promising new structures, if any, were also relaxed in r²SCAN, and count where it finds them clearly lower. A still lower one isn't ruled out.", "In such a compound of Rh, HSE06's gap may be too wide as well as too narrow, and the levels' depths err with it. The edges' error also passes into the formation energies of charged states, and of those with a shallow or localised carrier.", "The remaining notes are on the crystal's structure and ground state.", "In our tests on compounds of Rh, Ir, Pd, Pt or Au with oxygen or a halogen, the gap in r²SCAN was typically 30 to 50% narrower than HSE06's, which may itself be too wide."], "caution": "Some of these results are doubtful; see the notes after them.", "values": {"host_band_gap_eV": 3.63, "stable_charges": [-1, -2, -3], "further_charges_may_be_stable": true, "transition_levels": [{"charges": "-1/-2", "above_valence_band_eV": null, "below_conduction_band_eV": null}, {"charges": "-2/-3", "above_valence_band_eV": 1.0, "below_conduction_band_eV": 2.63, "kind": "hole localised at the defect"}], "formation_energy_with_fermi_level_at_valence_band_top_eV": {"-1": null, "-2": 2.91, "-3": 3.9}, "formation_energy_with_fermi_level_in_mid_gap_eV": -1.54, "growth_for_these_energies": {"favours_the_defect": "most", "chemical_potentials_from_elements_at_0_K_eV": {"Y": -8.03}, "in_equilibrium_with": ["the phases into which the crystal would decompose, in its place", "O₂ gas at 1000 K and 1 bar", "solid Y₂O₃ from the Materials Project"]}, "opposite_growth": {"chemical_potentials_from_elements_at_0_K_eV": {"Y": -6.94}, "in_equilibrium_with": ["the phases into which the crystal would decompose, in its place", "elemental Rh", "solid La₂O₃ from the Materials Project", "solid Y₂O₃ from the Materials Project", "solid LaRhO₃ from the Materials Project"], "adds_to_formation_energy_eV": 1.09}, "unpaired_electrons": {"-2": 1, "-3": 0}, "capture_of_a_carrier": {"charge_before": -2, "captures": "electron", "zero_phonon_line_eV": 2.63, "relaxation_energy_eV": 0.61, "mean_phonon_energy_meV": 68, "huang_rhys_factor": 9.0, "classical_barrier_to_nonradiative_capture_eV": 1.67, "emission_peak_if_radiative_eV": 2.02, "emission_width_at_300_K_eV": 0.51}}, "structure": {"cell": {"a": 5.712, "b": 5.904, "c": 9.88, "beta": 124.25}, "sites": [["La", "4e", 0.2673, 0.0536, 0.7509], ["Y", "2a", 0, 0, 0], ["Rh", "2d", 0.5, 0, 0.5], ["O", "4e", 0.1536, 0.0382, 0.2612], ["O", "4e", 0.2649, 0.6949, 0.0554], ["O", "4e", 0.3678, 0.2098, 0.0563]], "relaxed_in": "r²SCAN", "starting_structure": "a calculated one from the Alexandria database"}, "ground_state": {"method": "r²SCAN", "program": "our DFT code", "energy_above_hull_meV_per_atom": 32, "magnetic_order": "none"}, "notes_on_the_results": {"notes": ["Aligned by the mean electrostatic potential, HSE06's valence-band top lies 0.99 eV below r²SCAN's, and its conduction-band bottom 0.57 eV above r²SCAN's, whose gap is 2.07 eV with the supercell's settings. Unless it is said below, a deep level stays put while those edges move, so its depth changes by that edge's shift.", "The level (−1/−2) isn't given: a further hole may well be held like the one before it, but this method can't show how deeply. At the level (−2/−3) the hole is localised on a single Rh (one with 6 O neighbours). Its energy is taken from the orbital that it empties, in the distorted cell with that orbital filled, since r²SCAN would spread it out, and moves with the valence-band top from r²SCAN to HSE06. It isn't known whether the defect can turn positive.", "At a charge of −3, its 6 nearest O (at first 2.22 Å away) move about 0.05 Å outwards. At a charge of −2 the defect has the localised hole. 71% of its orbital is on one Rh, with 9% on one O nearby. The Rh's 6 bonds to O, of 2.02 to 2.10 Å, shorten by between 0.01 and 0.09 Å.", "These energies put the crystal 32 meV per atom above its competing phases of other formulas, so it is taken as level with them, which narrows the chemical potentials' range or fixes them.", "At a charge of −2 the defect can capture an electron from the conduction-band bottom, which frees 2.63 eV. The atoms then move, by 2.3 amu^½ Å in mass-weighted distance, and give 0.61 eV to phonons, so the emission peaks at 2.02 eV. Of that relaxation, 0.20 eV is the correction for the cell's size, mostly for the ions' polarisation beyond it. The motion and its forces are only those within the cell. By the forces that set off that motion, the phonons' mean energy is 68 meV, and so the Huang–Rhys factor is 9.0. That makes the band 0.48 eV wide at half its height in the cold, and 0.51 eV at 300 K. The two states' parabolas cross 1.7 eV up, which is the classical barrier to capture without light. Any error in HSE06's gap passes into these energies. Stiff modes rule the phonons' mean energy, so the Huang–Rhys factor is a lower bound. The electron is taken from its band's edge, though by this method it first traps itself in this crystal, by 0.75 eV, which would lower the zero-phonon line by as much. In our tests in GaN, this method's emission peaks were 0.15 to 0.9 eV too low.", "With the Fermi level at the conduction-band bottom, Rh on Y's site and a distant vacancy of Rh together cost 1.6 eV less, so there this vacancy may turn into such a pair. By this method a hole also traps itself in the perfect crystal, by 0.46 eV, so no more than the rest of its depth binds it to the defect. Whether a charge more positive than −1 is stable isn't known, since that turns on an energy that this method can't give.", "These numbers aren't settled, and are only for information. With the Fermi level at the valence-band top, the formation energy came out at 2.58 eV or less at a charge of 0 and 2.69 eV or less at −1. A bound isn't a run's energy, but that of the next charge with a weakly bound carrier added.", "O₂ is taken as no richer than at 1000 K and 1 bar, and all else is at 0 K. With the Fermi level less than 2.33 eV below the conduction-band bottom its energy is below zero, so it would form until it had pushed the Fermi level back."]}, "run_times": {"this_property": ["Our DFT code, r²SCAN single point (20 atoms, 36 k-points): 19 s on 4 vCPUs (Intel Xeon).", "Our DFT code, HSE06 single point with band energies (20 atoms, 36 k-points, bands at 6 k-points): 3.5 min on 16 vCPUs (Intel Xeon).", "Our DFT code, r²SCAN single point with band energies (20 atoms, 80 k-points, bands at 4 k-points): 24 s on 4 vCPUs (Intel Xeon).", "Our DFT code, r²SCAN DFPT Γ-point phonons, permittivity and Born charges with their ground state (20 atoms, 60 k-points, further k-points of its own for the field's response): 96 s on 16 vCPUs (Intel Xeon).", "pydefect, finite-size charge corrections, 34 runs: 2 to 4 s each on 4 vCPUs, summing to 80 s.", "Its runs, timed or not, include those on the perfect crystal, and any on an element, but not those behind its hull of competing phases."]}}